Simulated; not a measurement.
{"formula": "Hf6AuSn", "space_group": "Pm-3", "property": "Mössbauer parameters", "of": {"nucleus": "197Au"}, "method": {"name": "r²SCAN", "program": "dft", "known_error": "In our tests on ten salts, and no alloy, its splittings missed the measured ones by 0.4 mm/s on average, and by as much where they were small."}, "notes": ["The parameters are for atoms at rest. They are calculated with harder PAW data than usual. Velocities are for the γ ray of 77.3 keV.", "The line was fitted to shifts from −1.47 to +2.45 mm/s, so one outside that range may be further off.", "The values leave out spin–orbit coupling."], "structure": {"cell": {"a": 5.499}, "sites": [["Hf", "6f", 0.2461, 0, 0.5], ["Au", "1a", 0, 0, 0], ["Sn", "1b", 0.5, 0.5, 0.5]], "relaxed_in": "r²SCAN", "starting_structure": "a calculated one from the Alexandria database"}, "values": {"sites": {"Au": {"isomer_shift_mm_per_s": null, "quadrupole_splitting_mm_per_s": 0}}}, "ground_state": {"method": "r²SCAN", "program": "dft", "energy_above_hull_meV_per_atom": 33, "magnetic_order": "none"}, "notes_on_the_results": {"notes": ["At Au the isomer shift comes out as +4.24 mm/s.", "By Löwdin's projections, Au's d orbitals hold 9.41 electrons. These counts move charge from anions to cations, so they compare only between sites with like neighbours, and to about 0.03 electron.", "The isomer shift is against a source in Pt, from the density at the nucleus by a straight line that is fitted to the measured shifts of 12 sites. It misses those by nearly a fifth of their range, so the shift isn't given as a value."]}, "run_times": {"this_property": ["r²SCAN single point with electric field gradients (8 atoms, 2,662 k-points, 800 eV cutoff): 51 s on 16 vCPUs (AMD EPYC).", "r²SCAN single point with electric field gradients (8 atoms, 1,024 k-points, 800 eV cutoff): 68 s on 4 vCPUs (AMD EPYC).", "r²SCAN single point (8 atoms, 9×9×9 k-mesh): 23 s on 4 vCPUs (AMD EPYC).", "Together these used 20 vCPU-minutes."]}}